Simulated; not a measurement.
{"formula": "KVPS5", "space_group": "C2/m", "property": "relaxed structure and formation energy", "method": {"name": "r²SCAN+rVV10", "program": "dft"}, "notes": ["A learned potential took the relaxation's first steps, and DFT finished it. No distortion of lower symmetry was looked for, except any that an order of spins or orbitals brings, so the crystal may be unstable against one.", "The hull is built from a list of measured and predicted phases of these elements, in the same method. Most of those were relaxed by a learned potential and then loosely by DFT, which in a few left the potential's cell as it was.", "In our tests the cohesive energies of 22 transition metals missed by 0.4 eV per atom on average, and a compound carries its elements' errors in proportion.", "A label such as S1 counts that element's sites, in the structure's order.", "The formation energy is relative to bcc K, bcc V, black P (measured enthalpies usually start from red P or else from white P, which lies higher) and orthorhombic S₈.", "Our list of phases has no other structure of this formula, so none was compared.", "r²SCAN+rVV10 can choose the wrong magnetic order, or give one to a crystal that really has none."], "caution": "Some of these results are doubtful; see the notes after them.", "values": {"formation_energy_eV_per_atom": -0.908, "energy_above_hull_meV_per_atom": 0, "cohesive_energy_eV_per_atom": 4.01, "band_gap_eV": 0.19, "gap_is_direct": false, "least_direct_gap_eV": 0.48, "density_g_per_cm3": 2.48, "volume_Å3_per_atom": 23.55, "magnetic_order": "ferromagnetic", "kind_of_order_is_decided_in_this_method": false, "net_moment_μB_per_formula_unit": 1.0, "dimensions_of_bonding": 3, "is_polar": false, "nearest_neighbours_Å": {"P–S": 1.99, "V–S": 2.22, "K–S": 3.18}, "neighbours": {"K": "8 S at 3.18 to 3.67 Å [2 more S at 4.22 Å]", "V": "6 S (2 at 2.22, 2 at 2.41 and 2 at 2.59 Å) and 1 V at 2.91 Å [VS₆ octahedron, uneven bonds, angles 80 to 104°]", "P": "4 S (1 at 1.99, 2 at 2.05 and 1 at 2.07 Å)", "S1": "2 V at 2.22 Å (82° apart) and 1 K at 3.67 Å", "S2": "1 P at 1.99 Å and 4 K (1 at 3.18, 1 at 3.20 and 2 at 3.45 Å)", "S3": "1 P at 2.07 Å, 2 V at 2.59 Å and 1 K at 3.42 Å", "S4": "1 P at 2.05 Å, 1 V at 2.41 Å (P–S–V 91°) and 1 K at 3.28 Å"}, "shortest_distances_of_other_pairs_Å": {"K–P": 3.85}, "lowest_mixture_of_other_formulas": [{"formula": "KVP2S7", "space_group": "C2", "share_of_atoms": 0.414, "formation_energy_eV_per_atom": -0.752, "structure_is_from": "the Materials Project"}, {"formula": "K4VP2S9", "space_group": "Pna2_1", "share_of_atoms": 0.301, "formation_energy_eV_per_atom": -1.076, "structure_is_from": "the Materials Project"}, {"formula": "KV2PS10", "space_group": "Pca2_1", "share_of_atoms": 0.17, "formation_energy_eV_per_atom": -0.759, "structure_is_by_analogy": true}, {"formula": "V5S8", "space_group": "C2/m", "share_of_atoms": 0.115, "formation_energy_eV_per_atom": -1.218, "structure_is_from": "the Materials Project"}], "energy_above_that_mixture_meV_per_atom": -4}, "structure": {"cell": {"a": 17.452, "b": 6.872, "c": 6.353, "beta": 98.47}, "sites": [["K", "4i", 0.2339, 0, 0.235], ["V", "4g", 0, 0.2116, 0], ["P", "4i", 0.3666, 0, 0.7901], ["S", "4i", 0.0627, 0, 0.8228], ["S", "4i", 0.2512, 0, 0.7432], ["S", "4i", 0.4176, 0, 0.106], ["S", "8j", 0.0851, 0.2603, 0.3295]], "relaxed_in": "r²SCAN+rVV10", "before_relaxation": {"source": "a guess, made by putting other elements into another crystal's structure, and relaxing or resizing it with learned potentials", "space_group": "C2/m", "cell": {"a": 18.045, "b": 6.91, "c": 6.608, "beta": 98.53}, "sites": [["K", "4i", 0.2336, 0, 0.2352], ["V", "4g", 0, 0.2086, 0], ["P", "4i", 0.3721, 0, 0.7996], ["S", "4i", 0.0647, 0, 0.8373], ["S", "4i", 0.2605, 0, 0.7477], ["S", "4i", 0.4195, 0, 0.1025], ["S", "8j", 0.0826, 0.2588, 0.3141]]}}, "notes_on_the_results": {"notes": ["Through its 6 S, V shares edges with 2 V and 2 P. Through its 4 S, P shares edges with 2 V. That count leaves out K.", "The magnetic order is undecided, since the lowest states are too close to rank with confidence.", "The band gap is indirect, from the zone-boundary point k = (0, 0, 0.5) to the zone-boundary point k = (0.5, 0.5, −0.5). Both edges of the gap belong to the majority spin. The least direct gap within one spin lies at a point near k = (0, 0.18, 0.5). Here k is in the reciprocal axes of the conventional cell.", "Calculated moments can open a gap as narrow as this crystal's in one that is really a metal, as r²SCAN's do in TaSe₂, though a real gap may also be wider."], "on_the_method": {"known_error": "On compounds with a large volume per atom in our tests, it missed measured formation enthalpies by 0.06 eV per atom and volumes by 1.7% on average. Its competing phases and elements may have used any of our builds. Put on one zero, their energies agreed within 0.13 meV per atom in nine of ten, but about one magnetic run in fifty ended in another state."}}, "run_times": {"relaxation_and_ground_state": ["The learned potential PET-OMat, first guess at the structure, which DFT may not use (16 atoms): 10 s on 4 vCPUs (AMD EPYC).", "r²SCAN+rVV10 single point, 2 runs (16 atoms): 10 s (24 k-points, spin-polarised) and 11 s (32 k-points, light settings) on 4 vCPUs.", "r²SCAN+rVV10 single point, 19 runs: from 3 s (16 atoms, 32 k-points, spin-polarised, light settings) to 34 s (32 atoms, 60 k-points, spin-polarised) on 16 vCPUs, summing to 3.4 min.", "r²SCAN+rVV10 relaxation, 2 runs (16 atoms, 8 steps): 12 s (50 k-points, spin-polarised) and 15 s (60 k-points) on 16 vCPUs.", "r²SCAN+rVV10 single point with band energies, 2 runs (16 atoms, 120 k-points, spin-polarised): 10 s (bands at 21 k-points) and 15 s (bands at 125 k-points) on 16 vCPUs (AMD EPYC).", "Together these used 70 vCPU-minutes."]}}